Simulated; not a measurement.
{"formula": "Al2Se2S", "space_group": "Imm2", "property": "lattice thermal conductivity", "of": {"temperature_K": 600}, "method": {"name": "the phonons' Boltzmann equation with three-phonon, four-phonon and isotope scattering, and wave-like tunnelling between branches, on forces from r²SCAN+rVV10", "program": "The DFT code, phono3py 4.13 and FourPhonon 1.3, with our own scripts for the force constants", "known_error": "In our test of r²SCAN near 300 K on 44 crystals that are bonded in three dimensions, it lay typically 13% above single crystals' measured values and 50% above polycrystals', and one in ten was off by a factor of 2."}, "notes": ["The crystal is taken as perfectly ordered, and any mixing of its elements on one kind of site, as in a solid solution, would usually lower the conductivity, and greatly if their masses differ widely.", "The conductivity is a mean over directions, for the perfect lattice as it is at 0 K, whether or not that survives to this temperature.", "The force constants were fitted to the forces in 218 randomly displaced supercells, with Born charges found by perturbation theory with r²SCAN.", "The strongest bonds set the cubic forces' share, which says little of a loosely held atom.", "The carriers' medians are weighted by the heat that each mode carries, and that of the free path needn't be the product of the other two. These medians follow whichever modes still carry the heat, so more scattering can raise them.", "The carriers' speed along a direction is only its part that way, and the figures that name no direction are of the mean.", "Branches are counted from the lowest at each wavevector.", "The phonons' mesh has 2,210 wavevectors, and a listed mode's share of the heat is that of all its equivalent wavevectors together. The modes nearest Γ also stand for the longer waves that the mesh misses, so their shares, and those of the lowest frequencies, depend on the mesh. The four-phonon rates are sampled at random, so the lifetime and share of a mode that is scattered mostly that way can be far off.", "Tunnelling between branches is in the conductivity, and is left out of the shares of the heat and of the medians.", "The grains' walls are taken to scatter every phonon. The values by axis within one grain include tunnelling.", "Wavevectors q are in the reciprocal axes of the conventional cell. After ≡ comes the shortest equivalent one.", "The remaining notes are on the crystal's structure and ground state.", "The gap in r²SCAN+rVV10 is typically 20 to 30% too narrow, by our tests."], "caution": "Some of these results are doubtful; see the notes after them.", "structure": {"cell": {"a": 3.814, "b": 11.353, "c": 5.498}, "sites": [["Al", "4d", 0, 0.1558, 0], ["Se", "4d", 0, 0.3386, 0.2267], ["S", "2a", 0, 0, 0.2333]], "relaxed_in": "r²SCAN+rVV10", "starting_structure": "a calculated one, made by putting other elements into a structure from the Materials Project or the Crystallography Open Database and relaxing it with the learned potential PET-OMat"}, "values": {"conductivity_W_per_m_K": 5.9, "conductivity_by_axis_W_per_m_K": {"a": 8.7, "b": 4.7, "c": 4.1}, "isotopically_pure_conductivity_W_per_m_K": 6.0, "conductivity_in_100_nm_grains_W_per_m_K": 4.1, "conductivity_by_axis_within_one_100_nm_grain_W_per_m_K": {"a": 6.3, "b": 3.2, "c": 2.8}, "frequency_below_which_heat_is_carried_in_100_nm_grains_cm-1": {"50%": 67, "90%": 134}, "percent_of_heat_by_the_lowest_three_branches_in_100_nm_grains": 79, "lattice_thermal_diffusivity_mm2_per_s": 3.5, "isochoric_heat_capacity_MJ_per_m3_K": 1.68, "heat_carriers": {"median_free_path_nm": 34, "median_speed_km_per_s": 2.4, "median_lifetime_ps": 12, "percent_of_heat_capacity_that_carries_half_the_heat": 2.3}, "heat_carriers_along_the_best_direction": {"median_speed_km_per_s": 2.1, "median_lifetime_ps": 11, "percent_of_heat_capacity_that_carries_half_the_heat": 1.7}, "heat_carriers_along_the_worst_direction": {"median_speed_km_per_s": 1.7, "median_lifetime_ps": 14, "percent_of_heat_capacity_that_carries_half_the_heat": 0.87}, "frequency_below_which_heat_is_carried_cm-1": {"50%": 58, "90%": 118}, "percent_of_heat_by_frequency_cm-1": {"0 to 20": 8, "20 to 40": 23, "40 to 60": 21, "60 to 80": 21, "80 to 100": 12, "100 to 120": 5, "120 to 140": 4, "140 to 160": 2, "over 160": 3}, "percent_of_heat_by_branch": {"1": 31, "2": 30, "3": 23, "4": 4, "5": 2, "6": 4, "7 to 15": 5}, "modes_that_carry_the_most_heat": [{"branch": 3, "at": "q = (1/17, 1/5, 1/13)", "equivalent_wavevectors": 8, "frequency_cm-1": 39, "speed_km_per_s": 4.1, "lifetime_ps": 26, "percent_of_heat": 1.4}, {"branch": 3, "at": "q = (1/17, 0, 0)", "equivalent_wavevectors": 2, "frequency_cm-1": 28, "speed_km_per_s": 5.2, "lifetime_ps": 47, "percent_of_heat": 1.3}, {"branch": 3, "at": "q = (0, 0, 1/13)", "equivalent_wavevectors": 2, "frequency_cm-1": 18, "speed_km_per_s": 3.7, "lifetime_ps": 100, "percent_of_heat": 1.2}, {"branch": 1, "at": "q = (1/17, 1/5, 1/13)", "equivalent_wavevectors": 8, "frequency_cm-1": 21, "speed_km_per_s": 2.5, "lifetime_ps": 59, "percent_of_heat": 1.2}, {"branch": 2, "at": "q = (1/17, 1/5, 1/13)", "equivalent_wavevectors": 8, "frequency_cm-1": 31, "speed_km_per_s": 3.5, "lifetime_ps": 28, "percent_of_heat": 1.1}, {"branch": 3, "at": "q = (1/17, 1/5, 0)", "equivalent_wavevectors": 4, "frequency_cm-1": 32, "speed_km_per_s": 4.1, "lifetime_ps": 31, "percent_of_heat": 1.0}, {"branch": 3, "at": "q = (1/17, 0, 1/13)", "equivalent_wavevectors": 4, "frequency_cm-1": 34, "speed_km_per_s": 4.9, "lifetime_ps": 23, "percent_of_heat": 0.9}, {"branch": 3, "at": "q = (0, 1/5, 1/13)", "equivalent_wavevectors": 4, "frequency_cm-1": 37, "speed_km_per_s": 4.7, "lifetime_ps": 23, "percent_of_heat": 0.9}], "heat_capacity_weighted_anharmonic_linewidth_percent_of_frequency": 2.0, "cubic_forces_at_classical_thermal_displacements_percent_of_harmonic": 24, "four_phonon_percent_of_heat_carrying_phonons_scattering": 19, "tunnelling_percent_of_conductivity": 2}, "ground_state": {"method": "r²SCAN+rVV10", "program": "dft", "energy_above_hull_meV_per_atom": 19, "magnetic_order": "none"}, "notes_on_the_results": {"notes": ["The conductivity would be 31% higher without four-phonon scattering, and 3% lower in the relaxation-time approximation.", "Our own correction for the longest sound waves, which phono3py's mesh samples poorly, gives 7% of the conductivity.", "By the fitted force constants, the lowest optical mode at Γ is 95 cm⁻¹, moving the atoms mostly along a, with 87% of its kinetic energy on S and 11% on Se; and the lowest mode of the waves that double the cell, at the zone-boundary point q = (0, 0, 1) ≡ (0, 1, 0), is 38 cm⁻¹, moving the atoms mostly along a, with 76% of its kinetic energy on Se and 24% on Al. Under 40 cm⁻¹ the fit can be off by tens of cm⁻¹, and can hide a weak instability. A mode can be low because its atoms are heavy, so these shares needn't show which atom is held most loosely.", "A separate calculation of its harmonic spectrum, by frozen waves, found no imaginary mode at its own wavevectors."]}, "run_times": {"this_property": ["Drawing of randomly displaced supercells: 2 s on 4 vCPUs (AMD EPYC).", "r²SCAN+rVV10 single point, 76 runs: from 5 s (25 atoms, 15 k-points) to 18 s (30 atoms, 3×3×3 k-mesh) on 16 vCPUs (AMD EPYC), summing to 11 min.", "r²SCAN+rVV10 single point, 146 runs: from 10 s (20 atoms, 12 k-points) to 26 s (30 atoms, 2×2×2 k-mesh) on 4 vCPUs (AMD EPYC), summing to 40 min.", "r²SCAN DFPT permittivity and Born charges with their ground state (5 atoms, 128 k-points, further k-points of its own for the field's response): 52 s on 4 vCPUs (Intel Xeon).", "phono3py and FourPhonon, phonon Boltzmann transport with three-phonon scattering and randomly sampled four-phonon processes, after a fit of force constants to given forces (5 atoms, 2,210 three-phonon q-points): 4.3 min on 16 vCPUs (AMD EPYC).", "Together these used 6.9 vCPU-hours."]}}